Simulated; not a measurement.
{"material": "amorphous Sn₅₁Ga₄₉ oxide", "nominal_atomic_percent": {"Ga": 17.79, "O": 63.7, "Sn": 18.51}, "how_its_cells_were_made": "The learned potential PET-MAD-S 1.6 cooled 6 melts of about 101 atoms (starting temperature 3200 to 3600 K) at 70 to 230 K/ps, with its pressure corrected to DFT's, to 45% of their starting temperature, and then to 300 K in a few ps. VASP, in r²SCAN+rVV10 without spin, then relaxed each glass's atoms and volume at 0 K. Springs kept the hot anions from pairing. So fast a quench leaves more disorder than a real glass has, and the composition may really crystallise or unmix.", "cell": "Number 1 of 6. One cell's values scatter about the glass's.", "atoms_in_the_cell": {"Ga": 18, "O": 65, "Sn": 19}, "structure": {"method": "A learned potential's quench, last relaxed in r²SCAN+rVV10 by our DFT code.", "cubic_cell_side_angstrom": 10.812, "positions_angstrom": {"Ga": [[4.64, 2.07, 2.24], [0.63, 4.11, 3.13], [8.12, 0.79, 9.15], [0.21, 6.38, 0.71], [4.65, 5.47, 10.16], [5.03, 0.93, 10.47], [3.5, 10.39, 4.3], [2.34, 5.92, 5.2], [2.92, 5.92, 2.04], [1.09, 5.14, 8.47], [7.17, 7.09, 7.16], [3.82, 8.67, 9.94], [6.73, 4.4, 5.98], [1.23, 2.16, 7.34], [5.64, 8.43, 2.13], [5.79, 2.46, 7.82], [2.38, 8.94, 1.56], [6.84, 9.09, 9.75]], "O": [[2.3, 9.63, 10.65], [9.71, 3.64, 3.85], [6.35, 3.04, 1.79], [5.73, 6.05, 6.22], [8.78, 1.98, 1.43], [3.68, 4.05, 9.66], [3.25, 7.42, 5.88], [0.11, 8.5, 5.78], [6.07, 6.95, 3.21], [7.11, 4.64, 4.13], [8.89, 4.85, 9.98], [10.45, 4.7, 7.38], [9.56, 7.42, 0.07], [4.72, 9.09, 3.75], [2.6, 4.29, 5.84], [9.12, 7.56, 7.52], [1.09, 5.38, 10.26], [4.4, 3.69, 3.26], [6.67, 4.04, 8.04], [4.53, 5.67, 1.24], [8.18, 5.57, 6.67], [7.66, 9.74, 8.14], [5.23, 9.94, 9.95], [10.13, 0.38, 3.68], [8.98, 7.05, 4.59], [4.52, 1.42, 8.64], [4.96, 0.02, 5.96], [1.24, 2.39, 3.41], [10.64, 1.57, 6.4], [2.1, 10.24, 2.82], [9.89, 0.16, 8.8], [10.69, 10.32, 0.87], [8.32, 3.16, 6.2], [7.16, 1.22, 7.51], [10.38, 5.31, 2.07], [3.97, 6.96, 9.46], [2.02, 4.32, 1.74], [6.89, 7.33, 9.05], [6.38, 4.88, 10.51], [5.4, 3.03, 6.04], [7.95, 9.75, 2.77], [8.04, 10.26, 10.65], [7.01, 8.09, 0.77], [1.34, 3.32, 8.75], [6.51, 8.47, 6.01], [7.75, 5.43, 1.7], [10.22, 8.31, 2.56], [8.92, 2.48, 9.4], [1.26, 6.53, 7.21], [0.59, 5.64, 4.58], [3.45, 9.2, 8.12], [5.66, 0.47, 1.74], [3.48, 6.24, 3.74], [0.67, 9.03, 8.45], [6.64, 1.75, 10.11], [1.05, 1.68, 0.37], [1.83, 0.74, 8.44], [1.7, 7.22, 1.51], [3.89, 1.3, 3.79], [8.84, 10.12, 5.82], [7.52, 1.18, 4.44], [4.12, 8.46, 1.14], [2.44, 10.08, 5.8], [3.74, 1.9, 0.62], [2.78, 1.83, 6.39]], "Sn": [[9.37, 1.99, 5.0], [5.87, 4.93, 2.55], [0.71, 0.87, 2.26], [7.76, 6.36, 10.62], [6.87, 10.49, 6.27], [7.45, 0.93, 2.46], [0.79, 10.72, 9.88], [3.52, 0.24, 7.37], [9.71, 9.42, 7.55], [9.66, 9.15, 4.22], [10.16, 6.38, 6.19], [2.22, 3.3, 10.7], [8.84, 5.44, 3.39], [3.71, 2.92, 5.02], [1.95, 8.47, 6.97], [5.04, 7.42, 4.92], [7.72, 3.25, 0.17], [8.7, 3.95, 8.03], [9.04, 9.11, 1.14]]}}, "density": {"method": "The volume that VASP's r²SCAN+rVV10 gave after the learned potential's quench.", "known_error": "It was 4% from the measured density (root mean square) in 45 oxide glasses and dense films.", "g_per_cm3": 5.98}, "thermal_conductivity": {"method": "Calculated by the harmonic theory of Allen and Feldman, in r²SCAN+rVV10 without spin, by our plane-wave PAW DFT code. That relaxed the cell's atoms again at its volume, to 0.003 eV/Å, and found its force constants by perturbation theory, at 500 eV and Γ. They were interpolated to 4×4×4 wavevectors, with the long-ranged forces of the Born charges. A mode's diffusivity sums its couplings to the others by the heat flux, and we gave that sum's delta function a Gaussian's standard deviation of 1.1 meV, which is four spacings of the lower half of the modes. The modes have Bose–Einstein statistics, and the structure is frozen at every temperature. Anharmonicity, the long free paths of sound waves, any electrons' heat and a film's interfaces are left out.", "known_error": "It usually reads low, and it failed its check on films. For about 55 bulk oxide glasses at room temperature, it gave a median 0.8 of the measured value, and 0.65 to 1.1 for eight in ten. About a quarter of those were measured as diffusivities, which we multiplied by our own heat capacities. For 19 oxide and nitride films the median was 0.8 too, but that range was 0.5 to 1.6, and it predicted the changes between one laboratory's films no better than assuming none. In–Zn and In–Ga–Zn oxides read 0.45 to 0.75, and no oxide of Hf or Zr could be checked. Other temperatures are nearly unchecked, and the cold values can be much lower still, as Si₃N₄'s was at 100 K.", "at_300_k_w_per_m_k": 0.846, "along_x_y_and_z_at_300_k_w_per_m_k": [0.79, 0.866, 0.883], "by_temperature_w_per_m_k": {"100 K": 0.457, "150 K": 0.612, "200 K": 0.719, "250 K": 0.794, "300 K": 0.846, "400 K": 0.912, "500 K": 0.948, "600 K": 0.97}}, "dielectric_response": {"method": "Perturbation theory in r²SCAN+rVV10 by our DFT code, on a shifted 2×2×2 mesh, with the ions' part from the harmonic modes at Γ. One soft mode can dominate that part in a cell.", "known_error": "These weren't themselves checked against measurements. In 356 oxide cells both constants were a median 2% above those of a method in VASP, whose static constant erred by about 25% against measured oxides. That one was 1.6 to 1.8 times too high for five of nine films with much La or Zr, and only 0.4 to 0.6 of the four highest measured constants, those of Nb₂O₅, SrTa₂O₆, LaLuO₃ and a bismuth borate.", "electronic_dielectric_constant": 4.04, "static_dielectric_constant": 14.7, "mean_born_charges_e": {"Ga": 3.06, "O": -2.03, "Sn": 4.04}}, "notes_on_the_results": {"remarks": ["1 of the 6 melts showed Bragg peaks at first, and ended amorphous only when cooled again, faster."]}, "run_times": ["r²SCAN+rVV10 relaxation, perturbation theory with a field and Allen–Feldman sums in our DFT code (102 atoms): 628 s on 16 vCPUs (AMD EPYC)."]}